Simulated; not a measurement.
{"formula": "C28H24N2S2", "space_group": "P-1", "property": "Bader charges", "method": {"name": "r²SCAN+rVV10, with Bader's analysis of the density", "program": "our DFT code", "known_error": "In our tests on over 100 crystals, our DFT code's and VASP's mean charges of an element differed by 0.01 e in the median, and by about 0.3 e at most, in perchlorates, where our DFT code's match a calculation with all the electrons."}, "notes": ["Sites are numbered by element in the order of the structure's list, and are given only where an element's atoms differ by 0.05 e or more.", "A Bader charge is not an oxidation state: in a salt it's usually smaller, and in an alloy it also counts how the atoms share the space.", "Our own script averages the atoms' charges, and gives any maximum of the density on a bond between two like atoms of a non-metal or metalloid to those atoms.", "The remaining notes are on the crystal's structure and ground state.", "In a crystal of molecules, the gap in r²SCAN+rVV10 was typically 35 to 45% narrower than by G₀W₀ in our tests."], "values": {"mean_charges_e": {"C": 0.01, "H": 0.06, "N": -0.83, "S": 0.07}, "charges_of_unlike_sites_e": {"C1": -0.01, "C2": -0.04, "C3": -0.19, "C4": -0.04, "C5": -0.02, "C6": 0.01, "C7": -0.08, "C8": -0.02, "C9": -0.04, "C10": -0.01, "C11": 0.66, "C12": -0.05, "C13": -0.04, "C14": -0.05}, "mean_basin_volumes_Å3": {"C": 10.6, "H": 6.8, "N": 16.1, "S": 26.2}}, "structure": {"cell": {"a": 7.12, "b": 7.722, "c": 11.433, "alpha": 90.65, "beta": 95.45, "gamma": 117.97}, "sites": [["C", "2i", 0.0329, 0.3134, 0.2918], ["C", "2i", 0.0184, 0.857, 0.6501], ["C", "2i", 0.0645, 0.5708, 0.6867], ["C", "2i", 0.1671, 0.9151, 0.5684], ["C", "2i", 0.2162, 0.8885, -0.0061], ["C", "2i", 0.2116, 0.6259, 0.6019], ["C", "2i", 0.2304, 0.705, 0.1712], ["C", "2i", 0.2457, 0.0599, 0.9421], ["C", "2i", 0.2593, 0.7982, 0.5439], ["C", "2i", 0.2771, 0.8924, 0.1137], ["C", "2i", 0.3104, 0.5066, 0.5735], ["C", "2i", 0.3376, 0.2369, 0.0094], ["C", "2i", 0.3713, 0.0707, 0.1808], ["C", "2i", 0.4034, 0.2426, 0.1287], ["H", "2i", 0.0576, 0.0544, 0.3304], ["H", "2i", 0.1467, 0.3532, 0.2278], ["H", "2i", 0.1467, 0.7506, 0.9409], ["H", "2i", 0.2104, 0.0499, 0.5243], ["H", "2i", 0.1961, 0.0554, 0.8491], ["H", "2i", 0.2112, 0.5908, 0.1067], ["H", "2i", 0.2479, 0.359, 0.6053], ["H", "2i", 0.3536, 0.7247, 0.2427], ["H", "2i", 0.3703, 0.8362, 0.4783], ["H", "2i", 0.3554, 0.3688, 0.9685], ["H", "2i", 0.4209, 0.0745, 0.274], ["H", "2i", 0.4798, 0.381, 0.1814], ["N", "2i", 0.4676, 0.5694, 0.5102], ["S", "2i", 0.0205, 0.3644, 0.7665]], "relaxed_in": "r²SCAN+rVV10", "starting_structure": "a measured one from the Crystallography Open Database"}, "ground_state": {"method": "r²SCAN+rVV10", "program": "our DFT code", "energy_above_hull_meV_per_atom": 201, "magnetic_order": "none"}, "notes_on_the_results": {"notes": ["The remaining notes are on the crystal's structure and ground state.", "Its volume ends 7% smaller than in the measured structure from which it began. The calculation leaves out thermal and zero-point expansion."]}, "run_times": {"this_property": ["Our DFT code, r²SCAN+rVV10 single point with Bader charges (56 atoms, 80 k-points): 33 s on 16 vCPUs (AMD EPYC)."]}}